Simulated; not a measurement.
{"formula": "AgSn2TeS3", "space_group": "R-3m", "property": "Seebeck coefficient against doping and temperature", "of": {"carriers": "electrons"}, "method": {"name": "Boltzmann equation at a constant relaxation time, on HSE06's bands with spin–orbit coupling, as our own script fitted them to its levels and r²SCAN's", "program": "The DFT code and BoltzTraP2 26.3.1", "known_error": "In our tests on five undoped semimetals at 300 K, it had the wrong sign in two, and missed the measured coefficients by 8 to 79 μV/K, while it gave another, Fe₂VAl, a false gap of about 1 eV. In later tests with the DFT code on ScAs and WSi₂, whose bands overlap by over 1 eV, it had the right signs, and missed their small coefficients by up to 7 μV/K. In our tests on 16 doped crystals with gaps under 1 eV in r²SCAN, it missed 66 measured coefficients by 20 μV/K in the median, and nine in ten by under 70."}, "notes": ["BoltzTraP2 interpolated the bands from 223 k-points that symmetry leaves distinct, and misses further points near the edges by about 2 meV.", "The undoped values hang on the gap, and the coefficient above all on the assumption that electrons and holes have the same relaxation time. At 300 K they hold only for a perfect crystal, since a real one's defects can outnumber so few carriers. At 300 K the coefficient can be tens of μV/K off, since the sums count no state over 18 kT from the Fermi level.", "Each mass is that of one parabolic band with as many electrons and the same conductivity or Seebeck coefficient. Those are of the electrons alone, and count the undoped crystal's own among them.", "The values without an axis are for grains of all orientations side by side.", "While one sign of carrier conducts, the coefficient depends on how the relaxation time changes with energy, and not on its length. The second set of values has scattering in proportion to the density of states, which in doped crystals missed measurements by more, nearly always falling short, and sometimes had the wrong sign.", "The highest power factor is sought among the dopings of 10¹⁷ to 10²¹ per cm³ that give the coefficient the carriers' own sign, and leave the Fermi level within 0.5 eV of the gap.", "Doping only moves the Fermi level in the static crystal's bands, which is crude at 10²¹ per cm³. Phonon drag and polarons are left out, and whether the crystal can be so doped or so heated isn't calculated.", "The remaining notes are on the crystal's structure and ground state.", "r²SCAN+rVV10 puts Cu's and Ag's filled d levels too high, so such a compound's gap is typically 0.6 to 1.1 eV too narrow, and can close."], "structure": {"cell": {"a": 7.841, "c": 20.267}, "sites": [["Ag", "6c", 0, 0, 0.4261], ["Sn", "3a", 0, 0, 0], ["Sn", "9d", 0.5, 0, 0.5], ["Te", "6c", 0, 0, 0.2597], ["S", "18h", 0.153, 0.847, 0.0982]], "relaxed_in": "r²SCAN+rVV10", "starting_structure": "a calculated one from the Alexandria database"}, "values": {"net_doping_per_cm3": [1e+18, 1e+19, 1e+20, 1e+21], "seebeck_coefficient_microvolt_per_K": {"300 K": [-441, -283, -153, -36], "600 K": [-300, -400, -225, -70], "900 K": [-115, -238, -266, -100]}, "seebeck_coefficient_with_scattering_by_density_of_states_microvolt_per_K": {"300 K": [-252, -71, -36, -19], "600 K": [-348, -224, -95, -38], "900 K": [-230, -241, -155, -55]}, "seebeck_coefficient_by_axis_microvolt_per_K": {"a": {"300 K": [-438, -283, -157, -38], "600 K": [-483, -411, -230, -74], "900 K": [-314, -358, -274, -106]}, "c": {"300 K": [-448, -285, -145, -31], "600 K": [-34, -377, -215, -60], "900 K": [120, -41, -244, -84]}}, "conductivity_over_relaxation_time_1e18_per_ohm_m_s": {"300 K": [0.061, 0.52, 4.3, 42], "600 K": [0.094, 0.46, 4.4, 41], "900 K": [0.71, 0.86, 4.3, 39]}, "conductivity_over_relaxation_time_by_axis_1e18_per_ohm_m_s": {"a": {"300 K": [0.063, 0.53, 4.5, 46], "600 K": [0.084, 0.48, 4.6, 45], "900 K": [0.58, 0.81, 4.6, 44]}, "c": {"300 K": [0.056, 0.49, 4.1, 33], "600 K": [0.12, 0.42, 3.9, 31], "900 K": [0.98, 0.98, 3.7, 29]}}, "undoped_seebeck_coefficient_microvolt_per_K": {"300 K": -191, "600 K": -95, "900 K": -97}, "undoped_seebeck_coefficient_with_scattering_by_density_of_states_microvolt_per_K": {"300 K": -753, "600 K": -350, "900 K": -226}, "undoped_seebeck_coefficient_by_axis_microvolt_per_K": {"a": {"300 K": -754, "600 K": -412, "900 K": -305}, "c": {"300 K": 339, "600 K": 213, "900 K": 137}}, "undoped_conductivity_over_relaxation_time_1e18_per_ohm_m_s": {"300 K": 0.00021, "600 K": 0.078, "900 K": 0.7}, "undoped_conductivity_over_relaxation_time_by_axis_1e18_per_ohm_m_s": {"a": {"300 K": 0.00015, "600 K": 0.058, "900 K": 0.56}, "c": {"300 K": 0.00032, "600 K": 0.12, "900 K": 0.99}}, "undoped_carriers_of_each_sign_per_cm3": {"300 K": 2100000000000000.0, "600 K": 1e+18, "900 K": 1e+19}, "fermi_level_above_the_conduction_band_bottom_eV": {"300 K": [-0.05, 0.02, 0.1, 0.32], "600 K": [-0.17, -0.07, 0.06, 0.31], "900 K": [-0.18, -0.14, 0.01, 0.3]}, "conductivity_mass_in_electron_masses": {"300 K": [0.47, 0.54, 0.65, 0.68], "600 K": [0.62, 0.62, 0.65, 0.7], "900 K": [0.66, 0.66, 0.66, 0.72]}, "seebeck_mass_in_electron_masses": {"300 K": [0.67, 0.89, 1.4, 1.2], "600 K": [1.2, 1.2, 1.3, 1.2], "900 K": [1.2, 1.2, 1.3, 1.2]}, "highest_power_factor_over_relaxation_time_1e10_W_per_m_K2_s": {"300 K": 10, "600 K": 26, "900 K": 44}, "doping_at_that_power_factor_per_cm3": {"300 K": 1e+20, "600 K": 3e+20, "900 K": 5e+20}, "seebeck_coefficient_at_that_power_factor_microvolt_per_K": {"300 K": -130, "600 K": -145, "900 K": -151}, "gap_of_these_bands_eV": 0.49}, "ground_state": {"method": "r²SCAN+rVV10", "program": "dft", "energy_above_hull_meV_per_atom": 60, "magnetic_order": "none"}, "notes_on_the_results": {"notes": ["The bands are r²SCAN's, corrected by a fit to HSE06's own levels at 34 k-points. Near the edges the fit misses a point that is left out of it by about 3 meV, on average.", "The bands have a gap of 0.49 eV, against a gap of 0.15 eV in r²SCAN with spin–orbit coupling.", "Within 0.3 eV of their bottom, the conduction bands have minima at Γ (one valley), at Γ (one valley, 0.06 eV higher) and at Γ (one valley, 0.08 eV higher).", "The undoped crystal's own electrons and holes change the coefficient by 10 μV/K or more up to 10¹⁸ per cm³ at 600 K and up to 10¹⁹ at 900 K, and the second set's often at heavier doping and lower temperature too. Those values hang on the gap, and on giving electrons and holes the same relaxation time."]}, "run_times": {"this_property": ["r²SCAN single point, 2 runs (14 atoms): 8 s (3×3×3 k-mesh) and 12 s (5×5×5 k-mesh) on 4 vCPUs (AMD EPYC).", "r²SCAN single point with band energies (14 atoms, 4×4×4 k-mesh, bands at 61 k-points): 12 s on 16 vCPUs (AMD EPYC).", "r²SCAN single point with band energies, 3 runs (14 atoms, 4×4×4 k-mesh): from 14 s (bands at 15 k-points) to 17 s (bands at 19 k-points) on 4 vCPUs (AMD EPYC), summing to 46 s.", "r²SCAN+SOC single point with band energies, 8 runs (14 atoms, 4×4×4 k-mesh): from 11 s (bands at 6 k-points) to 54 s (bands at 54 k-points) on 16 vCPUs (Intel Xeon), summing to 4.4 min.", "Gaussian-process model of a hybrid's correction to the bands, 3 runs: 1 to 2 s each on 4 vCPUs (Intel Xeon), summing to 4 s.", "HSE06+SOC single point with band energies, 3 runs (14 atoms, 16 k-points, light settings): from 1.9 min to 2.5 min (both of those: bands at 9 k-points) on 32 vCPUs (Intel Xeon), summing to 6.5 min.", "BoltzTraP2, band interpolation and Boltzmann transport (14 atoms, 6 bands, 223 irreducible k-points): 8 s on 4 vCPUs (Intel Xeon).", "BoltzTraP2, band interpolation and search for valleys (14 atoms, 6 bands, 223 irreducible k-points): 6 s on 4 vCPUs (Intel Xeon).", "Together these used 4.8 vCPU-hours."]}}